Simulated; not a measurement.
{"formula": "MnTa4C2S4", "space_group": "P2/m", "property": "electric field gradients and quadrupole couplings", "method": {"name": "r²SCAN", "program": "dft", "known_error": "In our tests on 74 crystals, none a known magnet or with a U, 83 quadrupole couplings lay typically 10% from the measured ones, but small ones can be far off, and in four salts with nearly degenerate d orbitals Fe's Mössbauer splittings were mostly 1.6 to 3 times too large."}, "notes": ["The gradients are for atoms at rest. Vzz is the tensor's principal value of largest size. A coupling is the size of eQVzz/h, for the isotope's tabulated quadrupole moment Q (Stone, IAEA, INDC(NDS)-0833, 2021). A site's number counts its element's sites in the structure's order.", "Spin–orbit coupling is left out, which can move the gradients at and beside Ta. In our tests it moved some heavy elements' by next to nothing, and Bi's in Bi₂Se₃ by over half.", "The gradients are those of the magnetic state, whose order, uneven filling of the orbitals or slight distortion can give a site a gradient or an asymmetry that the structure's symmetry forbids. Where it makes a site's atoms differ, the largest is given. An NQR line leaves out the hyperfine field of that order, which would split it.", "The remaining notes are on the crystal's structure and ground state.", "r²SCAN can give a metal moments that are too large, or that the real one lacks, and can choose the wrong order."], "caution": "Some of these results are doubtful; see the notes after them.", "values": {"sites": {"Mn": {"Vzz_1e21_V_per_m2": -2.38, "asymmetry": 0.73, "Vzz_axis": "at 32° to its shortest bond (to S)", "isotope": "55Mn", "quadrupole_coupling_size_MHz": 19.0, "highest_NQR_line_MHz": 5.25}, "Ta1": {"Vzz_1e21_V_per_m2": -3.68, "asymmetry": 0.04, "isotope": "181Ta", "quadrupole_coupling_size_MHz": 282, "highest_NQR_line_MHz": 60.5}, "Ta2": {"Vzz_1e21_V_per_m2": -3.3, "asymmetry": 0.7, "isotope": "181Ta", "quadrupole_coupling_size_MHz": 253, "highest_NQR_line_MHz": 51.4}, "C1": {"Vzz_1e21_V_per_m2": 0.15, "asymmetry": 0.83}, "C2": {"Vzz_1e21_V_per_m2": 0.38, "asymmetry": 0.06}, "S1": {"Vzz_1e21_V_per_m2": 2.4, "asymmetry": 0.35, "isotope": "33S", "quadrupole_coupling_size_MHz": 4.03, "highest_NQR_line_MHz": 2.05}, "S2": {"Vzz_1e21_V_per_m2": -3.04, "asymmetry": 0.92, "isotope": "33S", "quadrupole_coupling_size_MHz": 5.1, "highest_NQR_line_MHz": 2.89}}}, "structure": {"cell": {"a": 5.766, "b": 3.34, "c": 8.961, "beta": 101.84}, "sites": [["Mn", "1a", 0, 0, 0], ["Ta", "2m", 0.1201, 0, 0.3739], ["Ta", "2n", 0.3678, 0.5, 0.6267], ["C", "1f", 0, 0.5, 0.5], ["C", "1g", 0.5, 0, 0.5], ["S", "2m", 0.2714, 0, 0.8158], ["S", "2n", 0.2342, 0.5, 0.1833]], "relaxed_in": "r²SCAN", "starting_structure": "a calculated one, made by putting other elements into a structure from the Materials Project or the Crystallography Open Database and relaxing it with the learned potential PET-OMat"}, "ground_state": {"method": "r²SCAN", "program": "dft", "energy_above_hull_meV_per_atom": 23, "magnetic_order": "antiferromagnetic"}, "notes_on_the_results": {"notes": ["By Löwdin's projections, Mn's d orbitals hold 5.42 electrons, and dxy + dx²−y² − (dxz + dyz)/2 − dz² is −0.06, with z along the axis of Vzz. These counts move charge from anions to cations, so they compare only between sites with like neighbours, and to about 0.03 electron. A positive imbalance makes Vzz more positive, but uneven p orbitals, which aren't counted, often outweigh it.", "At Ta1, Ta2, C1, C2, S1 and S2, a coarser mesh of k-points may change the gradient by up to a quarter, or by 0.04 × 10²¹ V/m² where it is small.", "Where the asymmetry is near 1, Vzz's sign and axis say little."]}, "run_times": {"this_property": ["r²SCAN single point with electric field gradients, 2 runs (22 atoms, spin-polarised): 35 s (270 k-points) and 64 s (540 k-points) on 16 vCPUs (AMD EPYC).", "r²SCAN single point (22 atoms, 270 k-points, spin-polarised): 51 s on 16 vCPUs (AMD EPYC).", "Together these used 40 vCPU-minutes."]}}